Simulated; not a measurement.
{"formula": "Ag2Ni3F8", "space_group": "C2/m", "property": "band gap and magnetic moments under pressure", "method": {"name": "r²SCAN+U (U = 2.4 eV on Ni), from cells of slightly less and more volume with the shape and atoms relaxed, at 0 K", "program": "dft", "known_error": "In our tests of r²SCAN on nine mostly stiff crystals without moments, the gap's dE/d ln V was on average 1.0 eV from the measured one and its dE/dP 7 meV per GPa, though a soft crystal's error per GPa can be many times that, and those tests say nothing of a magnet's slopes."}, "notes": ["The remaining notes are on the crystal's structure and ground state.", "In our tests on five chlorides and bromides, the gap in r²SCAN with a U was up to 1.5 eV too narrow. We have tested no fluoride, whose gap may be several eV too narrow.", "r²SCAN+U can choose the wrong magnetic order, or give one to a crystal that really has none."], "caution": "Some of these results are doubtful; see the notes after them.", "structure": {"cell": {"a": 11.56, "b": 6.119, "c": 5.25, "beta": 71.99}, "sites": [["Ag", "4i", 0.2733, 0, 0.1621], ["Ni", "2a", 0, 0, 0], ["Ni", "4h", 0, 0.2567, 0.5], ["F", "4i", 0.0946, 0, 0.5998], ["F", "4i", 0.3985, 0, 0.4399], ["F", "8j", 0.0989, 0.2242, 0.1148]], "relaxed_in": "r²SCAN+U (U = 2.4 eV on Ni)", "starting_structure": "a calculated one from the Alexandria database"}, "values": {"gap_slope_with_pressure_meV_per_GPa": -17.4, "gap_slope_with_log_volume_eV": 1.16, "least_direct_gap_slope_with_log_volume_eV": 0.77, "log_moment_slope_with_log_volume": -0.01, "hydrostatic_bulk_modulus_GPa": 66.6}, "ground_state": {"method": "r²SCAN+U", "program": "dft", "energy_above_hull_meV_per_atom": 44, "band_gap_eV": 2.53, "magnetic_order": "ferromagnetic", "kind_of_order_is_decided_in_this_method": false}, "notes_on_the_results": {"notes": ["With 2% less and more volume (steps of 0.02 in ln V), and the shape and atoms relaxed, in the same magnetic order, the pressure changes by +1.40 and −1.27 GPa, which is a bulk modulus of 66.6 GPa. Each 1% of volume changes a by 0.41%, b by 0.32% and c by 0.20%, and the angles too.", "The r²SCAN+U gap changes by −22 meV when squeezed and by +24 meV when stretched, so dE/d ln V is 1.16 eV and dE/dP is −17.4 meV per GPa.", "The least direct gap changes by −15 meV when squeezed and by +16 meV when stretched, so its dE/d ln V is 0.77 eV and its dE/dP is −11.6 meV per GPa.", "The integral of the spin density's size, which is 0.47 μB per atom, changes by +0.02% when squeezed and by −0.02% when stretched, so d ln m/d ln V is −0.01. The net moment doesn't change.", "A slope of under 1 eV in the volume is within the method's error, so even its sign is unsure.", "The remaining notes are on the crystal's structure and ground state.", "The crystal's relaxation moved far from the starting structure.", "The magnetic order is undecided, since the lowest states are too close to rank with confidence.", "The gap depends on the order: in r²SCAN+U and on the same k-points, another state, with opposed spins and no net moment, has a gap that is 0.11 eV wider."]}, "run_times": {"this_property": ["r²SCAN+U relaxation in a fixed cell, 7 runs (13 atoms, 216 k-points, spin-polarised): from 20 s (1 step) to 44 s (4 steps) on 16 vCPUs (AMD EPYC), summing to 3.9 min.", "r²SCAN+U single point with band energies, 3 runs (13 atoms, 216 k-points, bands at 64 k-points, spin-polarised): 20 to 26 s each on 16 vCPUs (AMD EPYC), summing to 66 s.", "Together these used 80 vCPU-minutes."]}}